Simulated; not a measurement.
{"formula": "NiSeO4·H2O", "space_group": "C2/c", "property": "band gap and magnetic moments under pressure", "method": {"name": "r²SCAN+U (U = 2.4 eV on Ni), from cells of slightly less and more volume with the shape and atoms relaxed, at 0 K", "program": "dft", "known_error": "In our tests of r²SCAN on nine mostly stiff crystals without moments, the gap's dE/d ln V was on average 1.0 eV from the measured one and its dE/dP 7 meV per GPa, though a soft crystal's error per GPa can be many times that, and those tests say nothing of a magnet's slopes."}, "notes": ["The remaining notes are on the crystal's structure and ground state.", "In our tests on oxides of divalent Mn or Ni, the gap in r²SCAN with a U was mostly too narrow, by up to 1.8 eV.", "r²SCAN+U can choose the wrong magnetic order, or give one to a crystal that really has none."], "caution": "Some of these results are doubtful; see the notes after them.", "structure": {"cell": {"a": 6.925, "b": 8.039, "c": 7.558, "beta": 117.49}, "sites": [["Ni", "4a", 0, 0, 0], ["H", "8f", 0.1295, 0.1973, 0.2995], ["Se", "4e", 0, 0.6656, 0.25], ["O", "4e", 0, 0.1237, 0.25], ["O", "8f", 0.1229, 0.2165, 0.6523], ["O", "8f", 0.1851, 0.4489, 0.9256]], "relaxed_in": "r²SCAN+U (U = 2.4 eV on Ni)", "starting_structure": "a calculated one from the Materials Project"}, "values": {"gap_slope_with_pressure_meV_per_GPa": 14.7, "gap_slope_with_log_volume_eV": -0.82, "least_direct_gap_slope_with_log_volume_eV": -1.41, "log_moment_slope_with_log_volume": 0.0, "hydrostatic_bulk_modulus_GPa": 56.1}, "ground_state": {"method": "r²SCAN+U", "program": "dft", "energy_above_hull_meV_per_atom": 0, "band_gap_eV": 3.84, "magnetic_order": "antiferromagnetic"}, "notes_on_the_results": {"notes": ["With 2% less and more volume (steps of 0.02 in ln V), and the shape and atoms relaxed, in the same magnetic order, the pressure changes by +1.18 and −1.07 GPa, which is a bulk modulus of 56.1 GPa. Each 1% of volume changes a by 0.24%, b by 0.33% and c by 0.54%, and the angles too.", "The r²SCAN+U gap changes by +16 meV when squeezed and by −17 meV when stretched, so dE/d ln V is −0.82 eV and dE/dP is 14.7 meV per GPa.", "The least direct gap changes by +28 meV when squeezed and by −28 meV when stretched, so its dE/d ln V is −1.41 eV and its dE/dP is 25.2 meV per GPa.", "The integral of the spin density's size, which is 0.22 μB per atom, changes by 0.00% when squeezed and by −0.01% when stretched, so d ln m/d ln V is 0.00.", "A slope of under 1 eV in the volume is within the method's error, so even its sign is unsure.", "The remaining notes are on the crystal's structure and ground state.", "Learned potentials relaxed some other structures of this formula and put them higher, and DFT didn't calculate them, so one may still be lower."]}, "run_times": {"this_property": ["r²SCAN+U relaxation in a fixed cell, 7 runs (36 atoms, 120 k-points, spin-polarised): from 44 s (2 steps) to 1.7 min (6 steps) on 16 vCPUs (AMD EPYC), summing to 8.8 min.", "r²SCAN+U single point with band energies, 3 runs (36 atoms, 120 k-points, spin-polarised): from 41 s to 64 s (both of those: bands at 56 k-points) on 16 vCPUs (AMD EPYC), summing to 2.5 min.", "Together these used 3.0 vCPU-hours."]}}